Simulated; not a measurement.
{"guest": "Ta", "face": "γ-TiAl(110)", "about": "Ta in place of Ti, from the face inwards. That bears on whether it gathers at the face of a growing film of TiAl, or is buried in it. The face was cut from the crystal with a = 2.81, c = 4.06 Å, with Al outermost. Its indices are those of the usual four-atom cell, whose a is √2 times that one. In r²SCAN+rVV10 a thinner clean slab has a lower magnetic state, which isn't used.", "method": "Plane-wave PAW DFT in VASP 6.6.1, with its usual datasets at 450 eV. rev-vdW-DF2 made the structures, from the proposals of the learned potential PET-MAD. RPBE, BEEF-vdW and r²SCAN+rVV10 are single points on those, with all lengths scaled to each one's own lattice. The face is an ideal one, in a small cell with no other defect, and energies are electronic unless they say otherwise. The slab is Al30Ti24, 11.2 Å thick with its lowest 18 atoms held, in a cell of 0.68 nm² by 24.7 Å. Its k-mesh is 3×3 for structures and 4×4 shifted for energies, which are extrapolated from a Gaussian smearing of 0.2 eV, and have a dipole correction. The slab's runs have no spin, and each state was tested for a magnet from one start in rev-vdW-DF2. Against rev-vdW-DF2's, lengths are +1.2% in RPBE, +0.4% in BEEF-vdW, +0.0% in r²SCAN+rVV10. The guest is counted from solid Ta, and the atom that it replaces from solid Ti, which needn't be in equilibrium with this compound.", "search": "One Ti atom was replaced in each of 2 of its planes. At each site, PET-MAD relaxed 32 starts up to 1.5 Å off the site, and DFT the lowest one or two that stayed within 2.4 Å of it and left the other atoms on theirs. Any structure in which whole planes of the film had slid was set aside, even if lower, since these values are for the unfaulted film. The guest may be lower between the atoms, on top of the face, or where a neighbour has filled the site, none of which is sought here, and nor is any barrier.", "known_errors": ["Our check against measurements, mostly quoted ones, had only lone atoms in pure metals, with no halogen and only two on a lattice site. It added the interstitials' zero-point energies. For the deepest H's energy against the enthalpy of solution in the bulk, in 14 cases (H), rev-vdW-DF2 was off by a mean 0.11 eV (24% of their mean size), and by 21% in the changes between them, which met our mark. The first figure is 42% in RPBE, 52% in BEEF-vdW and 23% in r²SCAN+rVV10. For the face's state against the deepest, beside the enthalpy of segregation, in 15 cases (C, S, Si and H), rev-vdW-DF2 was off by a mean 0.29 eV (23% of their mean size), and by 56% in the changes between them, which missed our mark. The first figure is 25% in RPBE, 25% in BEEF-vdW and 30% in r²SCAN+rVV10. Those on a lattice site were off by 0.70 eV (50%) and 0.75 eV (79%), against measurements that we had marked beforehand as weak.", "In random samples, the differences between a case's states and tops moved by a mean 0.01 eV (1% of their mean size) and at most 0.10 eV, in 174 cases, with two more k-points each way in rev-vdW-DF2. Lone atoms' formation energies then moved by a mean 0.01 eV (1% of their mean size) and at most 0.14 eV, in 171 cases. The Bader charges' grid wasn't tested.", "Our DFT code, a second code with its own datasets, differed on the energies between states and tops by a mean 0.02 eV (1% of their mean size) and at most 0.14 eV, in 122 cases, and in r²SCAN+rVV10 by a mean 0.02 eV (1% of their mean size) and at most 0.15 eV, in 122 cases. It didn't repeat the formation energies.", "On lattice sites, a larger slab moved those differences in rev-vdW-DF2 by a mean 0.11 eV (13% of their mean size) and at most 0.53 eV, in 18 cases, and the formation energies by a mean 0.09 eV (5% of their mean size) and at most 0.59 eV, in 20 cases.", "Between the atoms, a larger slab moved those differences in rev-vdW-DF2 by a mean 0.08 eV (4% of their mean size) and at most 0.37 eV, in 9 cases, and the formation energies by a mean 0.05 eV (4% of their mean size) and at most 0.20 eV, in 9 cases.", "With three times the starts, on the same potential, 1 of 119 states and 1 of 15 tops were new or over 0.05 eV lower."], "sites": [{"site_under_the_outermost_atoms_Å": 1.3, "the_guest_lies": "in the site", "formation_energy_eV": {"rev-vdW-DF2": 0.41, "RPBE": 0.34, "BEEF-vdW": 0.38, "r²SCAN+rVV10": 0.37, "range": "0.07 eV, 19% of their mean size", "signs": "agree"}, "energy_over_that_at_4.2_Å_eV": {"rev-vdW-DF2": 0.09, "RPBE": 0.07, "BEEF-vdW": 0.07, "r²SCAN+rVV10": 0.1, "range": "0.03 eV, of values near zero", "signs": "agree"}, "in_rev-vdW-DF2": {"move_off_the_site_Å": 0.02, "height_over_the_clean_face's_outermost_atoms_Å": -1.33, "nearest_neighbours_Å": {"Al": [2.81, 2.81, 2.81, 2.81, 2.85, 2.85, 2.85, 2.85], "Ti": [2.81, 2.81, 2.83]}, "bader_charge_e": -0.68, "largest_move_of_a_film_atom_Å": 0.02, "it_and_its_neighbours_Å": "Ta 0.00 0.00 -1.33; Al -2.38 0.67 -0.01; Al 2.38 -0.67 -0.01; Al -1.46 -1.99 0.00; Al 1.46 1.99 0.00; Ti 0.91 -2.66 -1.31; Ti -0.91 2.66 -1.31; Ti 0.00 0.00 -4.16; Al -2.38 0.66 -2.74; Al -1.46 -1.99 -2.74; Al 1.47 1.99 -2.74; Al 2.38 -0.66 -2.74"}}, {"site_under_the_outermost_atoms_Å": 4.2, "the_guest_lies": "in the site", "formation_energy_eV": {"rev-vdW-DF2": 0.32, "RPBE": 0.28, "BEEF-vdW": 0.31, "r²SCAN+rVV10": 0.27, "range": "0.05 eV, 17% of their mean size", "signs": "agree"}, "in_rev-vdW-DF2": {"move_off_the_site_Å": 0.01, "height_over_the_clean_face's_outermost_atoms_Å": -4.15, "nearest_neighbours_Å": {"Ti": [2.78, 2.8, 2.8, 2.83], "Al": [2.84, 2.84, 2.84, 2.85, 2.85, 2.85, 2.85, 2.85]}, "bader_charge_e": -0.66, "largest_move_of_a_film_atom_Å": 0.01, "it_and_its_neighbours_Å": "Ta 0.00 0.00 -4.15; Ti 0.00 0.00 -6.93; Ti 0.91 -2.65 -4.16; Ti -0.91 2.65 -4.16; Ti 0.00 0.00 -1.32; Al -2.39 0.66 -5.55; Al 2.39 -0.66 -5.55; Al 1.47 1.99 -5.55; Al -1.47 -2.00 -5.55; Al 1.47 2.00 -2.74; Al -1.47 -1.99 -2.74; Al 2.39 -0.66 -2.74; Al -2.39 0.67 -2.74"}}], "run_times": ["rev-vdW-DF2 single points on a crystal at several volumes in VASP, 3 runs (1 to 2 atoms): 267 to 539 s each on 16 vCPUs (AMD EPYC, Intel Xeon).", "RPBE single points on a crystal at several volumes in VASP, 3 runs (1 to 2 atoms): 25 to 63 s each on 16 vCPUs (AMD EPYC).", "BEEF-vdW single points on a crystal at several volumes in VASP, 3 runs (1 to 2 atoms): 256 to 542 s each on 16 vCPUs (AMD EPYC, Intel Xeon).", "r²SCAN+rVV10 single points on a crystal at several volumes in VASP, 3 runs (1 to 2 atoms): 97 to 160 s each on 16 vCPUs (AMD EPYC).", "a search with the learned potential PET-MAD, 3 runs (54 atoms): 33 to 56 s each on 16 vCPUs (AMD EPYC).", "rev-vdW-DF2 relaxation of a slab in VASP, with the learned potential PET-MAD choosing the steps, 4 runs (54 atoms): 562 to 987 s each on 16 vCPUs (AMD EPYC, Intel Xeon).", "rev-vdW-DF2 single point on a slab in VASP, with Bader's charges by critic2, 3 runs (54 atoms): 549 to 651 s each on 16 vCPUs (AMD EPYC).", "RPBE, BEEF-vdW and r²SCAN+rVV10 single points on a slab in VASP, 3 runs (54 atoms): 1,635 to 2,292 s each on 16 vCPUs (AMD EPYC).", "rev-vdW-DF2 test for spin in VASP, 3 runs (54 atoms): 1,364 to 1,442 s each on 16 vCPUs (AMD EPYC, Intel Xeon)."]}